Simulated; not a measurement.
{"series": "Core levels after a step on hydroxylated α-Al₂O₃(0001), with 15.3 bridging OH per nm²: first ZrL₄ binds at O–H and loses L as HL; and in this step the grafted group loses L as HL to another O–H", "what_changes": "the ligand L", "about": "These values are gathered from the members' own records, and the series may have further members that aren't given here. A pair of members is compared in the methods that have both. The methods disagree on it if two put it in opposite orders, each by more than any stated margin, and it's otherwise too close to tell if one is within that margin. Signs are counted likewise. A percentage is null where the mean size is within the margin. Agreement between methods doesn't show that they're right.", "quantities": [{"quantity": "Zr 3d5/2 binding energy from the clean face's vacuum level, in eV", "methods_and_checks": ["Plane-wave PAW DFT in VASP 6.6.1, as the difference of total energies with and without a core hole, corrected on a surface for the hole's periodic images. Each functional takes the same structure, which r²SCAN+rVV10 in our DFT code relaxed, mostly from a learned potential's proposal. Each element's binding energies are tied to one measured line, so the functionals' agreement on their size shows little, and it's their changes between members that test them. The runs have a frozen core, and on our test molecules r²SCAN's 2p shifts of Al, Si, P and S were on average 6 to 7% larger than all-electron PySCF's, by up to 0.6 eV, and some metals' were off by as large a share or more. A small shift whose initial- and final-state parts nearly cancel can be off by a larger one. A member with unlike atoms of an element gives the sort that its note names. Unless the quantity names an element, that atom can be of another element from one member to the next, as the one that binds comes first. Outside metals each face has its own zero, its vacuum level, so a change of binding energy between faces includes that of their potentials, and spectra wouldn't show it as it stands. Members can differ in their site and coverage, and their own records have the known errors."], "members": [{"member": "Cl", "note": "3d5/2 of Zr in Cl2Zr, bonded to 2 Cl, and to 3 O of the surface; its own record has a doubt; its sort is unchecked against measurements", "r²SCAN": 185.93, "HSE06": 185.95, "PBEsol": 185.55}, {"member": "NMe₂", "note": "3d5/2 of Zr in C4H12N2Zr, bonded to 2 N, and to 3 O of the surface; its sort is unchecked against measurements", "r²SCAN": 184.9, "HSE06": 184.92, "PBEsol": 184.58}], "agreement": {"margin": 0.1, "all methods": {"on_each_member's_sign": {"agree": 2, "disagree": 0}, "on_each_pair's_order": {"agree": 1, "disagree": 0}}, "HSE06 against r²SCAN": {"on_each_member's_sign": {"agree": 2, "disagree": 0}, "on_each_pair's_order": {"agree": 1, "disagree": 0}, "mean_difference": 0.02, "mean_absolute_difference_as_percent_of_the_mean_size": 0.0, "mean_absolute_difference_in_changes_between_members_as_percent_of_their_mean_size": 0.0}, "PBEsol against r²SCAN": {"on_each_member's_sign": {"agree": 2, "disagree": 0}, "on_each_pair's_order": {"agree": 1, "disagree": 0}, "mean_difference": -0.35, "mean_absolute_difference_as_percent_of_the_mean_size": 0.2, "mean_absolute_difference_in_changes_between_members_as_percent_of_their_mean_size": 5.8}}}, {"quantity": "shift from the substrate's own line, of a surface atom that the species has changed, in eV", "methods_and_checks": ["Plane-wave PAW DFT in VASP 6.6.1, as the difference of total energies with and without a core hole, corrected on a surface for the hole's periodic images. Each functional takes the same structure, which r²SCAN+rVV10 in our DFT code relaxed, mostly from a learned potential's proposal. Each element's binding energies are tied to one measured line, so the functionals' agreement on their size shows little, and it's their changes between members that test them. The runs have a frozen core, and on our test molecules r²SCAN's 2p shifts of Al, Si, P and S were on average 6 to 7% larger than all-electron PySCF's, by up to 0.6 eV, and some metals' were off by as large a share or more. A small shift whose initial- and final-state parts nearly cancel can be off by a larger one. A member with unlike atoms of an element gives the sort that its note names. Unless the quantity names an element, that atom can be of another element from one member to the next, as the one that binds comes first. Outside metals each face has its own zero, its vacuum level, so a change of binding energy between faces includes that of their potentials, and spectra wouldn't show it as it stands. Members can differ in their site and coverage, and their own records have the known errors."], "members": [{"member": "Cl", "note": "1s of surface O bonded to 2 Al, and to Zr of the species; its own record has a doubt; its sort is unchecked against measurements", "r²SCAN": -0.02, "HSE06": 0.0, "PBEsol": 0.0}, {"member": "NMe₂", "note": "1s of surface O bonded to 2 Al, and to Zr of the species; its sort is unchecked against measurements", "r²SCAN": -0.24, "HSE06": -0.21, "PBEsol": -0.23}], "agreement": {"margin": 0.1, "all methods": {"on_each_member's_sign": {"agree": 1, "disagree": 0, "too_close_to_tell": 1}, "on_each_pair's_order": {"agree": 1, "disagree": 0}}, "HSE06 against r²SCAN": {"on_each_member's_sign": {"agree": 1, "disagree": 0, "too_close_to_tell": 1}, "on_each_pair's_order": {"agree": 1, "disagree": 0}, "mean_difference": 0.025, "mean_absolute_difference_as_percent_of_the_mean_size": 19.2, "mean_absolute_difference_in_changes_between_members_as_percent_of_their_mean_size": 4.5}, "PBEsol against r²SCAN": {"on_each_member's_sign": {"agree": 1, "disagree": 0, "too_close_to_tell": 1}, "on_each_pair's_order": {"agree": 1, "disagree": 0}, "mean_difference": 0.015, "mean_absolute_difference_as_percent_of_the_mean_size": 11.5, "mean_absolute_difference_in_changes_between_members_as_percent_of_their_mean_size": 4.5}}}]}